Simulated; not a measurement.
{"formula": "Ag2InSbS4", "space_group": "Pmn2_1", "property": "refractive index and optical absorption", "method": {"name": "r²SCAN+rVV10 by independent particles, moved to HSE06's gap, without excitons, local fields, phonons or spin–orbit coupling", "program": "dft", "known_error": "In our tests on 54 crystals with direct gaps over 1.2 eV, it missed the refractive index measured below the gap by 3% on average, while Abbe numbers were about a quarter too high, and absorption near the edge was often only half the measured."}, "notes": ["Local fields, which are strong in a molecule or a molecular ion, would lower the index most along its bonds, and can halve the birefringence. If p, d or f levels of Sb form a band edge, spin–orbit coupling mixes them, which can brighten a weak or forbidden transition, though not one that parity forbids, and can shrink the spread between polarisations.", "The onsets share the error of HSE06's gap. In our tests on 80 compounds of Cu or Ag, HSE06 missed the measured gap by 0.35 eV on average, and was usually too narrow.", "Coordinates of k are in the reciprocal axes of the conventional cell.", "The remaining notes are on the crystal's structure and ground state.", "r²SCAN+rVV10 puts Cu's and Ag's filled d levels too high, so such a compound's gap is typically 0.6 to 1.1 eV too narrow, and can close."], "structure": {"cell": {"a": 9.41, "b": 6.481, "c": 6.256}, "sites": [["Ag", "4b", 0.2433, 0.1893, 0], ["In", "2a", 0, 0.3536, 0.4957], ["Sb", "2a", 0, 0.7341, 0.0232], ["S", "2a", 0, 0.3559, 0.0919], ["S", "2a", 0, 0.7183, 0.625], ["S", "4b", 0.2269, 0.1987, 0.5927]], "relaxed_in": "r²SCAN+rVV10", "starting_structure": "a calculated one from the Alexandria database"}, "values": {"refractive_index_at_long_wavelengths": 2.79, "electronic_permittivity": 7.79, "refractive_index_at_589_nm": 3.22, "refractive_index_at_589_nm_by_polarisation": {"along a": 3.92, "along b": 2.75, "along c": 2.88}, "birefringence_at_long_wavelengths": 0.665, "birefringence_at_589_nm": 1.171, "abbe_number": null, "onset_of_direct_absorption_at_1_per_μm_eV": 2.37, "onset_above_band_gap_eV": 0.38, "onset_of_direct_absorption_at_10_per_μm_eV": 2.7, "direct_absorption_at_589_nm_per_μm": 0, "efficiency_of_an_ideal_solar_cell_0.5_μm_thick_by_direct_absorption_percent": 12.4}, "ground_state": {"method": "r²SCAN+rVV10", "program": "dft", "energy_above_hull_meV_per_atom": 71, "magnetic_order": "none"}, "notes_on_the_results": {"notes": ["Every transition is moved up by 0.65 eV, which makes the least direct gap 2.24 eV, as in HSE06. The band gap in HSE06 is 2.00 eV, and without phonons nothing is absorbed between the two.", "The transition across r²SCAN+rVV10's least direct gap, at a point near k = (0, 0.48, 0.41), is weak: its Kane energy 2|p|²/m is 0.02 eV, as a mean over polarisations (0.06 along a, 0.00 along b and 0.00 along c). The first transition at that point whose mean Kane energy is 1 eV or more lies 2.00 eV higher.", "Some polarisation reaches 1 per μm at 2.34 eV, and at 2.67 eV all of them do, a spread of 0.32 eV. By axis, it is first reached at 2.34 eV along a, 2.67 eV along b and 2.57 eV along c.", "Up to 9 eV, the mean ε₂, smoothed by 0.1 eV, has peaks of 12 at 3.0 eV and 8.1 at 5.8 eV.", "The mean index rises by 0.6661 from 656 to 486 nm, for an Abbe number of 3.3, which doesn't count, since the crystal absorbs at or near those wavelengths.", "Sunlight (AM1.5G) offers 14.6 mA/cm² above the band gap of 2.00 eV, of which a film 500 nm thick on a mirror, with no reflection at its front, absorbs 8.0 by direct transitions. With only the radiative loss of a perfect absorber with that gap, a film's efficiency would be 12.4%."]}, "run_times": {"this_property": ["HSE06 single point with band energies (16 atoms, 54 k-points, bands at 12 k-points): 69 s on 16 vCPUs (AMD EPYC).", "r²SCAN+rVV10 single point with independent-particle optics (16 atoms, 54 k-points, 161 bands, k·p interpolation between the k-points): 2.7 min on 4 vCPUs (AMD EPYC).", "r²SCAN+rVV10 single point with independent-particle optics (16 atoms, 54 k-points, 1 k-point for the optics, 28 empty bands): 81 s on 4 vCPUs (AMD EPYC).", "Together these used 35 vCPU-minutes."]}}